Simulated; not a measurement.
{"formula": "CePO4", "space_group": "P2_1/c", "property": "relaxed structure and ground state", "method": {"name": "optB86b-vdW", "program": "VASP 6.6.1", "in_general": "The crystal is relaxed with density functional theory in VASP, a plane-wave PAW code, using optB86b-vdW, a nonlocal van der Waals functional, with spin. DFT starts from a learned potential's guess (PET-MAD or PET-OMat) where that lies near the starting structure, and from the starting structure too where the guess goes far. A few collinear magnetic orders are tried wherever a moment survives, and the relaxation keeps the starting symmetry unless such an order lowers it. All this is at 0 K, for perfectly ordered crystals, without zero-point energy, spin–orbit coupling or a Hubbard U. VASP gives the energies, forces and stresses, and our own optimiser moves the atoms and the cell, with the stress corrected for the finite cutoff.", "caveats": ["A partly filled f shell can have several states, which VASP didn't search, so this one may not be the lowest. We haven't tested this functional against measurements on such crystals."]}, "notes": ["Ce's 4f electrons are in the valence. Functionals often place such levels poorly, and we haven't tested optB86b-vdW on them.", "A partly filled f shell can have several states, which VASP didn't search, so this one may not be the lowest. We haven't tested this functional against measurements on such crystals."], "caution": "Some of these results are doubtful; see the notes after them.", "values": {"volume_Å3_per_atom": 12.55, "density_g_per_cm3": 5.18, "formation_energy_eV_per_atom": -3.068, "band_gap_eV": 0.14, "least_direct_gap_eV": 0.14, "magnetic_order": "ferromagnetic", "net_spin_moment_μB_per_formula_unit": 1.0, "largest_atomic_spin_moment_μB": 0.94}, "structure": {"cell": {"a": 6.473, "b": 7.032, "c": 8.219, "beta": 126.39}, "sites": [["Ce", "4e", 0.1816, 0.1589, 0.2835], ["P", "4e", 0.3088, 0.6637, 0.1953], ["O", "4e", 0.116, 0.6668, 0.6173], ["O", "4e", 0.1935, 0.506, 0.2509], ["O", "4e", 0.3326, 0.6067, 0.0245], ["O", "4e", 0.4134, 0.2141, 0.1265]], "relaxed_in": "optB86b-vdW", "starting_structure": "a measured one from the Crystallography Open Database", "before_relaxation": {"space_group": "P2_1/c", "cell": {"a": 6.465, "b": 7.016, "c": 8.215, "beta": 126.52}, "sites": [["Ce", "4e", 0.1817, 0.1591, 0.2818], ["P", "4e", 0.3077, 0.6635, 0.1953], ["O", "4e", 0.1171, 0.668, 0.6189], ["O", "4e", 0.195, 0.5055, 0.2492], ["O", "4e", 0.3297, 0.6054, 0.0255], ["O", "4e", 0.416, 0.2164, 0.1268]]}}, "measured": ["Measured at an unlisted temperature: a = 6.465 Å, b = 7.016 Å, c = 8.215 Å and β = 126.52° (Ni et al., American Mineralogist 80, 21, 1995; COD 9001648). The relaxed volume is 0.6% larger. In the measured cell, the relaxed fractional coordinates put every atom within 0.03 Å of its measured place."], "notes_on_the_results": {"notes": ["Relaxed CePO₄: space group P2_1/c, 24 atoms in the primitive cell, 12.55 Å³ per atom, 5.18 g/cm³", "Neighbours: Ce has 9 O at 2.44 to 2.78 Å [1 more O at 3.19 Å]. P has 4 O (1 at 1.54, 2 at 1.55 and 1 at 1.56 Å). O1 has 1 P at 1.56 Å and 3 Ce (1 at 2.57, 1 at 2.65 and 1 at 2.78 Å). O2 has 1 P at 1.55 Å and 2 Ce at 2.46 and 2.51 Å. O3 has 1 P at 1.55 Å and 2 Ce at 2.46 and 2.57 Å. O4 has 1 P at 1.54 Å and 2 Ce at 2.44 and 2.52 Å.", "Formation energy: −3.068 eV per atom, from fcc Ce (space group Fm-3m), black P (space group Cmce; measured enthalpies usually start from red P or else from white P, which lies higher) and O₂ molecules.", "Magnetism: undecided, since the lowest states are too close to rank with confidence. The results here are for one of them, which is ferromagnetic, with a net moment of 1.00 μB per formula unit (μ₀M = 0.155 T). The moments within atomic spheres, whose radii are about 0.4 of each atom's shortest bond and so grow with it, are Ce 0.94 μB.", "This is the lowest state found from eight collinear starts. On the structure relaxed from parallel spins, rougher runs with fewer k-points give the states these energies in meV per Ce, by the share of Ce–Ce pairs that are opposed: parallel, 0; none at 4.08 Å, all at 4.15 Å, none at 4.30 Å and all at 5.37 Å, +1.1; none at 4.08 Å, all at 4.15 Å, all at 4.30 Å and all at 5.37 Å, +1.2; none at 4.08 Å, none at 4.15 Å, all at 4.30 Å and none at 5.37 Å, +1.4; all at 4.08 Å, none at 4.15 Å, all at 4.30 Å and all at 5.37 Å, +2.9. The list leaves out further states, from +3.0 up.", "Band gap (optB86b-vdW): 0.14 eV, direct, at the zone-boundary point k = (0.5, 0, 0). Both edges belong to the majority spin. Here k is in the reciprocal axes of the conventional cell."]}, "run_times": {"this_calculation": ["The learned potential PET-MAD, first guess at the structure, which DFT may not use (24 atoms): 14 s on 4 vCPUs (AMD EPYC).", "VASP, optB86b-vdW single point, 12 runs: from 70 s (24 atoms, 36 k-points, light settings) to 17 min (48 atoms, 18 k-points, spin-polarised, light settings) on 32 vCPUs, summing to 94 min.", "The learned potential PET-OMat, finite-difference Hessian to precondition DFT's relaxation (24 atoms): 14 s on 4 vCPUs (AMD EPYC).", "VASP, optB86b-vdW relaxation (24 atoms, 36 k-points, spin-polarised, 3 steps): 12 min on 32 vCPUs (AMD EPYC).", "VASP, optB86b-vdW single point with band energies (24 atoms, 72 k-points, bands at 189 k-points, spin-polarised): 21 min on 32 vCPUs (AMD EPYC).", "Together these used 68 vCPU-hours."]}}